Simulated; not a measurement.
{"formula": "Ba2YF7", "space_group": "P2_1/c", "property": "spin–orbit splittings at the band edges", "method": {"name": "r²SCAN with spin–orbit coupling", "program": "dft", "known_error": "In our tests on 11 semiconductors with no atom heavier than tellurium, r²SCAN's split-off energies were typically 5% under the measured ones (in Carrier and Wei, arXiv:cond-mat/0403409), while its gaps are usually too narrow, and its spin splittings have had only one test against measurement (Sakano et al., arXiv:1205.3005)."}, "notes": ["The bands, and so the gap, were made self-consistent with spin–orbit coupling, with no atom moved.", "The crystal has an inversion, which with time reversal keeps every level twofold, so no band's spins are split.", "The remaining notes are on the crystal's structure and ground state.", "The gap of a halide in r²SCAN is typically 25 to 35% too narrow, by our tests."], "caution": "The crystal's structure or ground state is in some doubt; see the notes after the results.", "values": {"r²SCAN_gap_without_the_coupling_eV": 7.86, "r²SCAN_gap_with_the_coupling_eV": 7.85, "valence_top_at": "Γ", "conduction_bottom_at": "Γ", "valence_spin_splitting_meV": 0, "valence_spin_splitting_coefficient_α_eV_Å": 0, "conduction_spin_splitting_meV": 0, "conduction_spin_splitting_coefficient_α_eV_Å": 0}, "structure": {"cell": {"a": 5.78, "b": 13.051, "c": 8.791, "beta": 90.62}, "sites": [["Ba", "4e", 0.24, 0.0632, 0.3263], ["Ba", "4e", 0.2385, 0.7215, 0.4419], ["Y", "4e", 0.2777, 0.124, 0.7905], ["F", "4e", 0.0185, 0.1041, 0.5965], ["F", "4e", 0.0179, 0.2475, 0.3099], ["F", "4e", 0.2057, 0.5414, 0.2869], ["F", "4e", 0.2131, 0.1415, 0.0358], ["F", "4e", 0.3755, 0.5737, 0.6271], ["F", "4e", 0.491, 0.1049, 0.5807], ["F", "4e", 0.4916, 0.2334, 0.3032]], "relaxed_in": "r²SCAN", "starting_structure": "a calculated one from the Materials Project"}, "ground_state": {"method": "r²SCAN", "program": "dft", "energy_above_hull_meV_per_atom": 18, "magnetic_order": "none"}, "notes_on_the_results": {"notes": ["Without the coupling, neither edge is a threefold level that lies clear of the other bands, so no split-off energy is given.", "The remaining notes are on the crystal's structure and ground state.", "Learned potentials relaxed some other structures of this formula and put them higher, and DFT didn't calculate them, so one may still be lower."]}, "run_times": {"this_property": ["r²SCAN+SOC single point with band energies (40 atoms, 16 k-points, with a search for the band edges over many further k-points): 41 s on 16 vCPUs (AMD EPYC)."]}}